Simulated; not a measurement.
{"formula": "NiPdAs", "space_group": "P-62m", "property": "surface energy and work function", "of": {"face": "(0 0 0 1)", "terminations": ["Ni3As2, with Pd3As at 1.88 Å beneath it as cut", "Pd3As, with Ni3As2 at 1.88 Å beneath it as cut"]}, "method": {"name": "r²SCAN on a slab", "program": "dft", "known_error": "In our r²SCAN tests, work functions were 0.2 eV too low on average and up to 0.7 (37 faces of 16 crystals), and five elements' mean surface energies within 21% of measurement; compounds' are untested."}, "notes": ["The slab has no spin, so any moment that Ni would take up at the face is left out.", "The surface stress is rough: in our test on one face of a metal, it went from 0.8 to 1.9 N/m with the mesh and the thickness.", "The cut breaks 27.2 Ni–Pd (2.81 to 2.91 Å), 18.2 Pd–As (2.65 Å) and 9.1 Ni–As (2.43 Å) bonds per nm², for the two new faces together.", "The slab's two sides differ, so its energy and stress are their means, and any pair of numbers is in the order of the terminations.", "The slab is bare and stoichiometric. A learned potential (PET-OMat) chose its cut and starting positions, from which r²SCAN relaxed it, with its middle held. A reconstruction may have been missed, and no other thickness was tried.", "The remaining notes are on the crystal's structure and ground state.", "A real form can lie above another if it is made at high pressure or temperature. DFT can also misrank two forms, as r²SCAN puts rutile above anatase, and hcp Co above bcc."], "caution": "The crystal's structure or ground state is in some doubt; see the notes after the results.", "structure": {"cell": {"a": 6.176, "c": 3.753}, "sites": [["Ni", "3f", 0.2492, 0, 0], ["Pd", "3g", 0.5884, 0, 0.5], ["As", "1b", 0, 0, 0.5], ["As", "2c", "1/3", "2/3", 0]], "relaxed_in": "r²SCAN", "starting_structure": "a calculated one from the Materials Project", "slab": {"atoms": 27, "thickness_A": 11.3, "surface_cell": {"a": 6.18, "b": 6.18, "gamma": 120.0}}}, "values": {"mean_surface_energy_J_per_m2": 1.07, "work_function_eV": [5.08, 4.59], "mean_tensile_surface_stress_averaged_over_directions_N_per_m": 1.6, "outer_atoms_move_out_from_slab_middle_A": [{"Ni": -0.24, "As": 0.12}, {"Pd": -0.2, "As": 0.01}]}, "ground_state": {"method": "r²SCAN", "program": "dft", "energy_above_hull_meV_per_atom": 27, "magnetic_order": "none"}, "notes_on_the_results": {"notes": ["The remaining notes are on the crystal's structure and ground state.", "The crystal lies 27 meV per atom above another structure of this formula, one built by analogy with a form of NiPdTe, in space group Pnma."]}, "run_times": {"this_property": ["The learned potential PET-OMat, first guess at the structure, which DFT may not use (9 atoms): 7 s on 4 vCPUs (Intel Xeon).", "The learned potential PET-OMat, screening and relaxations of candidate slabs, 3 runs (at most 112 atoms): from 34 s (1 face) to 4.6 min (11 faces) on 16 vCPUs (AMD EPYC), summing to 6.2 min.", "r²SCAN relaxation in a fixed cell (45 atoms, 25 k-points, cell with vacuum, 4 steps): 75 s on 16 vCPUs (AMD EPYC).", "r²SCAN single point (45 atoms, 64 k-points, cell with vacuum): 2.0 min on 16 vCPUs (AMD EPYC).", "r²SCAN single point (9 atoms, 1,792 k-points): 2.2 min on 4 vCPUs (Intel Xeon 6975P-C).", "r²SCAN relaxation in a fixed cell, 2 runs (27 atoms, cell with vacuum): 25 s (36 k-points, 5 steps) and 53 s (60 k-points, 4 steps) on 16 vCPUs (AMD EPYC).", "r²SCAN single point, 2 runs (27 atoms, cell with vacuum): 25 s (81 k-points) and 48 s (135 k-points) on 16 vCPUs (AMD EPYC).", "r²SCAN single point, 2 runs (9 atoms): 27 s (1,458 k-points) and 96 s (1,755 k-points) on 4 vCPUs (AMD EPYC).", "Together these used 3.5 vCPU-hours.", "These runs were for 3 cuts of its faces together."]}}